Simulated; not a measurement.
{"formula": "KHo(CO3)2", "space_group": "C2/c", "property": "band gap under pressure", "method": {"name": "r²SCAN, from cells of slightly less and more volume with the shape and atoms relaxed, at 0 K", "program": "our DFT code", "known_error": "In our tests of r²SCAN on nine mostly stiff crystals without moments, the gap's dE/d ln V was on average 1.0 eV from the measured one and its dE/dP 7 meV per GPa, though a soft crystal's error per GPa can be many times that; none of those tests used our PAW files with 4f in the core."}, "notes": ["With 4f held in the core, the band edges are those of the other electrons, and the real crystal may have a 4f level between them.", "The remaining notes are on the crystal's structure and ground state.", "Ho is calculated as trivalent, with its 4f electrons held in the core, so their moment and levels are left out. Its PAW file is pslibrary's, regenerated with an added f projector that was set by agreement with VASP.", "The gap in r²SCAN is usually too narrow, but the 4f levels that are left out, above all Pr's and Tb's, can really lie inside a wide gap, and make the real one narrower still."], "values": {"gap_slope_with_pressure_meV_per_GPa": 39.2, "gap_slope_with_log_volume_eV": -2.37, "least_direct_gap_slope_with_log_volume_eV": -2.37, "hydrostatic_bulk_modulus_GPa": 60.5}, "structure": {"cell": {"a": 8.352, "b": 9.504, "c": 6.882, "beta": 110.04}, "sites": [["K", "4e", 0, 0.1221, 0.25], ["Ho", "4e", 0, 0.5928, 0.25], ["C", "8f", 0.2304, 0.3747, 0.2533], ["O", "8f", 0.0835, 0.3824, 0.1033], ["O", "8f", 0.1742, 0.2315, 0.7264], ["O", "8f", 0.2329, 0.0221, 0.6193]], "relaxed_in": "r²SCAN", "starting_structure": "a calculated one from the Materials Project"}, "ground_state": {"method": "r²SCAN", "program": "our DFT code", "energy_above_hull_meV_per_atom": 0, "band_gap_eV": 4.99, "magnetic_order_without_4f_moments": "none"}, "notes_on_the_results": {"notes": ["With 2% less and more volume (steps of 0.02 in ln V), and the shape and atoms relaxed, the pressure changes by +1.25 and −1.17 GPa, which is a bulk modulus of 60.5 GPa. Each 1% of volume changes a by 0.23%, b by 0.19% and c by 0.58%, and the angles too.", "The r²SCAN gap changes by +49 meV when squeezed and by −46 meV when stretched, so dE/d ln V is −2.37 eV and dE/dP is 39.2 meV per GPa.", "The gap stays direct, so the least direct gap has nearly the same slope."]}, "run_times": {"this_property": ["Our DFT code, r²SCAN relaxation in a fixed cell, 9 runs (20 atoms, 160 k-points): from 14 s (1 step) to 39 s (6 steps) on 16 vCPUs, summing to 3.5 min.", "Our DFT code, r²SCAN single point with band energies, 3 runs (20 atoms, 45 k-points, bands at 56 k-points): 8 to 10 s each on 16 vCPUs (AMD EPYC), summing to 26 s.", "Together these used 64 vCPU-minutes."]}}